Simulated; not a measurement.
{"step": "H in the N vacancy → the vacancy + H on a nearby anion, in a cell of charge +2", "site": "a vacancy of N", "place": "4.1 Å into the GaN from interface 1, the Ga face, (0001), of GaN under Al₂SiO₅", "stack": "Al₂SiO₅ on GaN(0001)", "series": ["the reactions of one N vacancy (at N98, a vacancy of N) in a stack of Al₂SiO₅ on GaN(0001), by the reagent", "the step H in the N vacancy → the vacancy + H on a nearby anion, in a cell of charge +2, at the N vacancy of GaN in a stack of Al₂SiO₅ on GaN(0001), by its depth at interface 1, the Ga face, (0001), of GaN under Al₂SiO₅"], "model": "The clean cell has 275 atoms and is 11.5 × 11.5 Å in the plane. It repeats 13 Å of GaN and 11 Å of amorphous Al₂SiO₅, with no vacuum. The cell is a periodic stack of 13 Å of GaN(0001), at its own r²SCAN lattice in the plane, and 11 Å of amorphous Al₂SiO₅, of about 2.8 g/cm³. The channel's two faces have 14 Ga–O, 7 N–Al, 5 N–Si, 3 N–H and 1 Ga–H bonds. The film has just enough oxygen to close every shell. The learned potentials NEP89 and PET-MAD melted the film and cooled it over about 110 ps, with restraints that kept the faces' chosen bonds, the layers and a small dipole, and kept it from crystallising. It was chosen from several such quenches for a clean gap and a weak field in the channel, in r²SCAN. r²SCAN made and undid 12 defects in it, to let it settle, and relaxed its atoms and its period. A real interface has many local structures, and this is only one model.", "method": "Plane-wave PAW DFT in our DFT code, with waves that fade out about a cutoff of 510 eV and end at 561, the one k-point (¼, ¼, ¼) and 0.01 eV of Gaussian smearing. A model of springs sketched routes for this step, with its possible partners and the sides from which they meet. A learned potential followed those, and proposed 4 routes. The meta-GGA r²SCAN took a single point at each one's top, and relaxed the ends of each, with all atoms free in a fixed lattice. It ran a climbing-image nudged elastic band of five inner images on 3 of them, and the one with about the lowest top is given, with a preference for the named bonds and for low ends. The screened hybrid HSE06 then relaxed that route's ends and band again. The values in the double range-separated hybrid HISS are single points on HSE06's structures. A charge's periodic images are removed by this study's own solution of Komsa and Pasquarello's model for layered dielectrics. A band edge is the bulk's in the same functional, lined up by the potential in its layer. Every functional's start, top and end were solved with a search for lower electronic states. This is one step at one site of one model, and another mechanism can be lower. The energies have no vibrations, tunnelling or temperature.", "known_errors": "Against 10 measured activation energies of H₂'s reaction with dangling bonds and of the H's loss, with zero-point terms, HSE06 was 0.35 eV off on average (16% of their size). That missed our marks, but beat predicting no change between like cases. The others' mean misses were: HISS 0.36 eV (17%), r²SCAN 0.39 eV (18%). At the Si and Ge of a channel, its barriers counted from H₂ in the gas were on average 0.33 eV too low (21%), and its energies to free an H atom 0.48 eV too high (18%). Some of the measured barriers count from H₂ dissolved in the oxide, which could move that first error by 0.1 eV (6%) either way. Those are all in Si, SiGe, SiC or SiO₂, and no other material's, passivant's or step's energy was checked. In 162 cases drawn at random, a wider search from another seed found a top over 0.1 eV lower in r²SCAN for 11, by up to 1.05 eV (65% of its barrier). In 124 cases, VASP's r²SCAN barrier on the same structures differed by 0.01 eV on average (0.9%).", "conventions": "The reaction energy is the end's less the start's. Each is this route's own local minimum, with the reactants or the products side by side, and their lowest form can lie well under it. Atoms keep their numbers in the clean stack, but for added ones and the site's own H, which follow those, and z runs across the layers. Each near atom is given in one periodic image, so a bond may cross the cell's edge. An IAO charge is an atom's charge in our DFT code's intrinsic atomic orbitals. This thin cell's gap is wider than the bulk's, so it can hold a carrier on atoms that it would leave in a thick layer.", "bonds_in_HSE06": {"broken": ["Ga107–N122"], "formed": ["Ga83–Ga107", "N122–H276"]}, "barrier_eV": {"HSE06": 2.25, "HISS": 2.53, "r²SCAN": 2.19}, "reverse_barrier_eV": {"HSE06": 1.48, "HISS": 1.62, "r²SCAN": 1.4}, "reaction_energy_eV": {"HSE06": 0.77, "HISS": 0.91, "r²SCAN": 0.79}, "agreement_of_the_functionals": {"spread_of_the_barrier": "0.34 eV, or 15% of HSE06's barrier", "all_give_the_reaction_energy_one_sign": true}, "paths": {"HSE06": {"distance_along_it_angstrom": [0.0, 0.48, 1.05, 1.6, 2.09, 2.7, 3.17], "uncorrected_energy_eV": [0.0, 0.17, 1.11, 2.25, 1.37, 0.88, 0.78], "lengths_angstrom": {"Ga83–Ga107": [3.65, 3.73, 3.63, 3.43, 3.2, 2.84, 2.72], "Ga107–N122": [1.92, 1.92, 1.99, 2.1, 2.27, 2.83, 3.02], "Ga107–H276": [1.93, 1.86, 1.71, 1.68, 1.83, 1.97, 2.03], "N122–H276": [2.94, 2.64, 2.1, 1.49, 1.05, 1.02, 1.02]}}, "r²SCAN": {"distance_along_it_angstrom": [0.0, 0.48, 1.04, 1.59, 2.05, 2.56, 3.1], "uncorrected_energy_eV": [0.0, 0.18, 1.12, 2.19, 1.4, 0.94, 0.81], "lengths_angstrom": {"Ga83–Ga107": [3.64, 3.7, 3.61, 3.4, 3.18, 2.86, 2.7], "Ga107–N122": [1.92, 1.93, 2.01, 2.13, 2.28, 2.75, 3.01], "Ga107–H276": [1.92, 1.84, 1.69, 1.66, 1.81, 1.93, 2.02], "N122–H276": [2.93, 2.61, 2.09, 1.5, 1.07, 1.03, 1.02]}}}, "hydrogen's_vibrations_in_r²SCAN": {"moving_atoms_with_all_others_held": ["H276"], "harmonic_modes_per_cm": {"start": [680, 756, 873], "top": ["1394i", 627, 1674], "end": [725, 807, 3280]}, "zero_point_energy_to_add_eV": {"barrier": {"H": 0.0, "D": 0.0}, "reverse_barrier": {"H": -0.156, "D": -0.11}, "reaction_energy": {"H": 0.155, "D": 0.11}}}, "rates": {"about": "Estimates as (kT/h) exp(−barrier/kT), with any zero-point term above, and with no entropy or tunnelling. They are for atoms that already lie as at that end, so the supply of a reactant isn't in them. A barrier under 0.15 eV has none, nor has a path with no top between its ends, or an end that is held or that lies over a dip. The isotope ratio is from the harmonic partition functions of the modes above. An error of 0.1 eV is a factor of 18 at 125 °C, and of 6 at 400 °C.", "forward at 125 °C": {"log10_per_second": {"HSE06": -15.6, "HISS": -19.1, "r²SCAN": -14.8}, "spread_in_decades": 4.3, "rate_over_that_with_D_for_every_moving_H": 1.2}, "forward at 400 °C": {"log10_per_second": {"HSE06": -3.7, "HISS": -5.8, "r²SCAN": -3.2}, "spread_in_decades": 2.6, "rate_over_that_with_D_for_every_moving_H": 1.3}, "reverse at 125 °C": {"log10_per_second": {"HSE06": -3.8, "HISS": -5.6, "r²SCAN": -2.8}, "spread_in_decades": 2.8, "rate_over_that_with_D_for_every_moving_H": 4.0}, "reverse at 400 °C": {"log10_per_second": {"HSE06": 3.2, "HISS": 2.2, "r²SCAN": 3.8}, "spread_in_decades": 1.6, "rate_over_that_with_D_for_every_moving_H": 2.4}}, "electrons_in_HSE06": {"gap of GaN, eV": 3.21, "start": {"iao_charges": {"H276": -0.17, "Ga107": 0.8, "Ga110": 0.81, "Ga114": 0.85, "Ga83": 0.89, "N122": -0.85}, "localised orbitals over the valence edge of GaN": [{"eV": 3.15, "spin": "both", "filling": 0.0, "largest_shares": {"H276": 0.14, "Ga110": 0.12, "Ga107": 0.08, "N94": 0.04}}]}, "top": {"iao_charges": {"H276": 0.15, "Ga107": 0.68, "Ga110": 0.7, "Ga114": 0.76, "Ga83": 0.86, "N122": -0.82}, "localised orbitals over the valence edge of GaN": [{"eV": -0.59, "spin": "both", "filling": 1.0, "largest_shares": {"H276": 0.1, "N122": 0.1, "N8": 0.08, "O264": 0.06}}, {"eV": 2.77, "spin": "both", "filling": 0.0, "largest_shares": {"Ga83": 0.2, "H276": 0.13, "N122": 0.1, "Ga114": 0.08}}]}, "end": {"iao_charges": {"H276": 0.24, "Ga107": 0.49, "Ga110": 0.77, "Ga114": 0.79, "Ga83": 0.77, "N122": -0.79}, "localised orbitals over the valence edge of GaN": [{"eV": -0.74, "spin": "both", "filling": 1.0, "largest_shares": {"Ga107": 0.11, "N95": 0.04, "Ga110": 0.04, "N92": 0.04}}, {"eV": 2.69, "spin": "both", "filling": 0.0, "largest_shares": {"Ga110": 0.14, "Ga83": 0.14, "Ga107": 0.13, "N62": 0.08}}]}}, "ends_in_HSE06": {"start": [{"atom": "H276", "bonds_angstrom": {"Ga107": 1.931}}, {"atom": "Ga107", "bonds_angstrom": {"N95": 1.907, "N92": 1.908, "N122": 1.92, "H276": 1.931}, "bond_angles_degrees": [99.7, 105.2, 111.1, 111.7, 113.6, 114.5]}, {"atom": "Ga110", "bonds_angstrom": {"N91": 1.901, "N94": 1.914, "N125": 1.942}, "bond_angles_degrees": [111.1, 115.1, 116.1]}, {"atom": "Ga114", "bonds_angstrom": {"N97": 1.877, "N129": 1.884, "N102": 1.895}, "bond_angles_degrees": [114.7, 116.9, 117.5]}, {"atom": "Ga83", "bonds_angstrom": {"N69": 1.87, "N65": 1.87, "N62": 1.871}, "bond_angles_degrees": [117.8, 118.7, 119.1]}, {"atom": "N122", "bonds_angstrom": {"Ga107": 1.92, "Ga140": 1.955, "Ga137": 1.961, "Ga143": 1.979}, "bond_angles_degrees": [103.1, 105.4, 108.9, 111.4, 111.5, 116.3]}], "end": [{"atom": "H276", "bonds_angstrom": {"N122": 1.015}}, {"atom": "Ga107", "bonds_angstrom": {"N92": 1.925, "N95": 1.928, "Ga83": 2.719}, "bond_angles_degrees": [109.2, 110.5, 111.7]}, {"atom": "Ga110", "bonds_angstrom": {"N91": 1.909, "N94": 1.925, "N125": 1.96}, "bond_angles_degrees": [109.9, 114.8, 114.9]}, {"atom": "Ga114", "bonds_angstrom": {"N97": 1.897, "N129": 1.906, "N102": 1.911}, "bond_angles_degrees": [112.4, 114.1, 116.2]}, {"atom": "Ga83", "bonds_angstrom": {"N65": 1.879, "N69": 1.88, "N62": 1.92, "Ga107": 2.719}, "bond_angles_degrees": [62.7, 114.9, 115.4, 116.1, 117.7, 118.4]}, {"atom": "N122", "bonds_angstrom": {"H276": 1.015, "Ga140": 1.95, "Ga137": 1.961, "Ga143": 1.979}, "bond_angles_degrees": [95.1, 101.1, 107.4, 115.0, 115.7, 118.3]}]}, "near_atoms_in_HSE06_angstrom": {"start": {"H276": [-0.2, -0.53, -1.29], "N122": [0.35, 1.12, 1.09], "Ga107": [0.37, 1.25, -0.83], "Ga143": [-0.03, -0.67, 1.84], "Ga110": [-2.0, -1.15, -0.75], "N125": [-1.87, -1.09, 1.19], "Ga114": [1.41, -2.11, -0.77], "N129": [1.23, -1.97, 1.1], "Ga137": [-1.01, 2.43, 1.61], "N92": [-0.98, 2.4, -1.53], "Ga140": [2.13, 1.68, 1.66], "N95": [2.08, 1.65, -1.58], "N91": [-3.19, 0.12, -1.51], "N126": [3.43, 0.44, 0.97], "N102": [2.98, -1.39, -1.56], "O158": [0.45, -0.85, 3.58], "N94": [-2.25, -2.88, -1.52], "Ga83": [-0.07, -0.64, -3.92], "N97": [0.8, -3.7, -1.56], "O152": [-1.05, 2.3, 3.45], "N62": [0.36, 1.17, -4.16], "Ga108": [-0.54, 4.23, -0.9], "Ga112": [2.55, 3.46, -0.93], "Ga77": [-0.98, 2.43, -3.5], "Ga80": [2.13, 1.67, -3.53], "O155": [2.18, 2.03, 3.5]}, "top, those over 0.1 Å from the start": {"H276": [0.0, 0.0, 0.0], "N122": [0.32, 1.02, 1.04], "Ga107": [0.38, 1.26, -1.04], "Ga143": [-0.05, -0.79, 1.96], "Ga110": [-1.9, -1.11, -0.73], "Ga114": [1.33, -2.02, -0.77], "O158": [0.5, -0.91, 3.66]}, "end, those over 0.1 Å from the start": {"H276": [0.39, 0.84, 0.42], "N122": [0.36, 1.06, 1.41], "Ga107": [0.28, 0.95, -1.61], "Ga143": [-0.04, -0.79, 1.99], "Ga114": [1.35, -2.03, -0.8], "O158": [0.48, -1.09, 3.69], "Ga83": [-0.08, -0.66, -3.76], "Ga77": [-1.03, 2.49, -3.57]}}, "other_routes_in_r²SCAN": ["Its top lies 0.01 eV over the given one's.", "Its top lies 0.04 eV over the given one's."], "run_times": ["r²SCAN relaxation in our DFT code (275 atoms): 123 s on 16 vCPUs (AMD EPYC).", "r²SCAN single point with a search for lower states in our DFT code, 4 runs (275 atoms): 134 to 260 s each on 16 vCPUs (AMD EPYC, Intel Xeon 6975P-C).", "sketches of the reaction's routes from a model of springs: 5 s on 2 vCPUs (Intel Xeon).", "searches for saddles and their ends with a learned potential, and not DFT (275 atoms): 51 s on one shared H100.", "r²SCAN single point in our DFT code, 4 runs (275 atoms): 66 to 112 s each on 16 vCPUs (AMD EPYC, Intel Xeon).", "r²SCAN relaxation of a reaction's end in our DFT code, 8 runs (275 atoms): 93 to 267 s each on 16 vCPUs (AMD EPYC, Intel Xeon).", "r²SCAN elastic band in our DFT code, 3 runs (275 atoms): 796 to 832 s each on 16 vCPUs (AMD EPYC).", "HSE06 relaxation in our DFT code (275 atoms): 426 s on 16 vCPUs (AMD EPYC).", "HSE06 single point with a search for lower states in our DFT code (275 atoms): 43 s on one H200.", "HSE06 relaxation of a reaction's end in our DFT code, 2 runs (275 atoms): 219 to 756 s each on 16 vCPUs (AMD EPYC, Intel Xeon).", "HSE06 elastic band in our DFT code (275 atoms): 1,695 s on 32 vCPUs (AMD EPYC).", "HSE06 single point with a search for lower states in our DFT code, 3 runs (275 atoms): 911 to 2,137 s each on 32 vCPUs (AMD EPYC, AMD EPYC 9755, Intel Xeon).", "HISS single point with a search for lower states in our DFT code, 3 runs (275 atoms): 1,114 to 1,309 s each on 32 vCPUs (AMD EPYC, AMD EPYC 9755, Intel Xeon).", "HISS single point with a search for lower states in our DFT code (275 atoms): 75 s on one H100.", "r²SCAN displacements of hydrogen in our DFT code, 3 runs (275 atoms): 393 to 590 s each on 16 vCPUs (Intel Xeon)."]}